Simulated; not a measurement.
{"formula": "MgTa4Ir5", "space_group": "P4/mmm", "property": "electric field gradients and quadrupole couplings", "method": {"name": "r²SCAN", "program": "dft", "known_error": "In our tests on 74 crystals, 83 quadrupole couplings of various elements lay typically 10% from the measured ones, and within 25% four times in five, though small ones can be far off."}, "notes": ["Spin–orbit coupling is left out, which can move the gradients at and beside Ta and Ir. In our tests it moved some heavy elements' by next to nothing, and Bi's in Bi₂Se₃ by over half."], "caution": "Some of these results are doubtful; see the notes after them.", "structure": {"cell": {"a": 2.914, "c": 18.505}, "sites": [["Mg", "1a", 0, 0, 0], ["Ta", "2g", 0, 0, 0.1919], ["Ta", "2g", 0, 0, 0.3977], ["Ir", "1d", 0.5, 0.5, 0.5], ["Ir", "2h", 0.5, 0.5, 0.098], ["Ir", "2h", 0.5, 0.5, 0.2951]], "relaxed_in": "r²SCAN", "starting_structure": "a calculated one from the Alexandria database"}, "values": {"sites": null}, "ground_state": {"method": "r²SCAN", "program": "dft", "energy_above_hull_meV_per_atom": 45, "magnetic_order": "none"}, "notes_on_the_results": {"notes": ["The gradients are for atoms at rest. Vzz is the tensor's principal value of largest size, in 10²¹ V/m², and η its asymmetry. C_Q is the size of eQVzz/h, for ¹⁹¹Ir, which has spin 3/2 and Q = +816 mb (Stone, IAEA, INDC(NDS)-0833, 2021). A site's number counts its element's sites in the structure's order. None is given as a value, since a gradient at Ir didn't settle.", "At Ir1, Vzz = −4.03 along c and η = 0, so ¹⁹¹Ir has C_Q = 79.5 MHz and its NQR line at 39.8 MHz. A coarser mesh of k-points changes it by 10%.", "At Ir2, Vzz = +18.8 along c and η = 0, so ¹⁹¹Ir has C_Q = 371 MHz and its NQR line at 185 MHz.", "The gradient at Ir3 didn't settle, since its Vzz of about +0.19 changes by 0.12 on a coarser mesh of k-points.", "By Löwdin's projections, Ir1's d orbitals hold 7.91 electrons, and dxy + dx²−y² − (dxz + dyz)/2 − dz² is −0.01, with z along the axis of Vzz; Ir2's d orbitals hold 8.16 electrons, and dxy + dx²−y² − (dxz + dyz)/2 − dz² is −0.06, with z along the axis of Vzz. These counts move charge from anions to cations, so they compare only between sites with like neighbours, and to about 0.03 electron. A positive imbalance makes Vzz more positive, but uneven p orbitals, which aren't counted, often outweigh it.", "Vzz at other sites: Mg +0.15, Ta1 +1.61, Ta2 +6.08.", "At another element's site that isn't called unsure, a coarser mesh of k-points may change the gradient by up to a quarter, or by 0.04 × 10²¹ V/m² where it is small."]}, "run_times": {"this_property": ["r²SCAN single point with electric field gradients, 2 runs (10 atoms, 800 eV cutoff): 73 s (1,296 k-points) and 86 s (2,352 k-points) on 16 vCPUs (AMD EPYC).", "r²SCAN single point (10 atoms, 576 k-points): 30 s on 4 vCPUs (AMD EPYC).", "Together these used 44 vCPU-minutes."]}}